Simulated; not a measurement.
{"formula": "LaNiPdAl5", "space_group": "Imm2", "property": "optical response and colour of a metal", "method": {"name": "r²SCAN", "program": "dft", "known_error": "In our tests on 21 metals, its reflectance near 633 nm missed the measured one by 4 percentage points in the median, but by 19 to 28 in copper, TiN and AuAl₂, and in an earlier test by 38 in VN."}, "notes": ["The spectrum is that of independent particles, without local fields or spin–orbit coupling. The free electrons' damping isn't calculated, but taken as 0.1 eV. The transitions between bands are smeared by 0.1 eV, and their lifetimes, which would smooth peaks and dips, are left out.", "A reflectance is a flat surface's at normal incidence, and the colour is that of its mirror reflection in daylight. They and ε are means over polarisations. The film is free-standing and has that mean ε, and the sunlight is AM1.5G. The sphere is far smaller than the wavelength, and a value for a range is a mean over photon energy. The dip is the lowest clear local minimum from 390 to 750 nm, and its place is only rough.", "r²SCAN misplaces the f levels of La, so the transitions from or to them are unreliable.", "The lowest plasmon is taken as the first energy at which ε₁ rises through zero with an ε₂ under 2, or under 5 if that zero is sharp. The strongest peak of energy loss can lie far higher. Over 8 eV ε₁ often grazes zero, so the plasmon can be many eV wide, and another zero could have counted. Its energy hasn't been tested against measurement."], "values": {"unscreened_plasma_energy_of_free_electrons_eV": 4.91, "least_unscreened_plasma_energy_over_polarisations_eV": 4.41, "polarisation_of_plasmon_and_onset": "along a", "lowest_plasmon_eV": 14.6, "interband_onset_eV": null, "reflectance_percent": {"450 nm": 55, "550 nm": 58, "633 nm": 54, "650 nm": 53}, "permittivity_at_633_nm": {"ε1": 3.9, "ε2": 24}, "dip_in_reflectance": {"wavelength_nm": 690, "reflectance_percent": 52}, "interband_ε2": {"0.5 eV": 33, "0.75 eV": 37, "1 eV": 25, "1.25 eV": 21, "1.5 eV": 20, "2 eV": 24, "3 eV": 15, "5 eV": 8.7}, "colour_CIELAB": {"L*": 80, "a*": -2, "b*": 1, "C*": 3}, "sunlight_absorbed_by_an_opaque_piece_percent": 41, "daylight_through_a_10_nm_film_percent": 19, "width_of_hyperbolic_range_eV": 0.0, "absorption_of_a_small_sphere_in_water_um2_per_um3": {"400 to 700 nm": 14, "700 to 1350 nm": 6.0}, "mean_interband_ε2_from_800_to_2500_nm": 27}, "structure": {"cell": {"a": 4.069, "b": 7.15, "c": 9.798}, "sites": [["La", "2a", 0, 0, 0], ["Ni", "2b", 0, 0.5, 0.2449], ["Pd", "2b", 0, 0.5, 0.7693], ["Al", "2b", 0, 0.5, 0.0131], ["Al", "4d", 0, 0.1829, 0.6642], ["Al", "4d", 0, 0.1951, 0.3506]], "relaxed_in": "r²SCAN", "starting_structure": "a calculated one from the Open Quantum Materials Database"}, "ground_state": {"method": "r²SCAN", "program": "dft", "energy_above_hull_meV_per_atom": 4, "magnetic_order": "none"}, "notes_on_the_results": {"notes": ["The free electrons' plasma energy is 4.91 eV (5.3 along a, 4.4 along b and 5.0 along c). The plasmon is given for light polarised along a, where the crystal conducts best. That polarisation's ε₁ first rises through zero at 1.66 eV, but with an ε₂ of 16 that is too damped to count as a plasmon. The lowest zero that is sharp, or has little loss, is the plasmon at 14.60 eV.", "Up to 8 eV, the mean ε₂ of the transitions between bands has a local peak of 25 at 2.1 eV. For light polarised along a, the ε₂ of the transitions between bands is already over 1 at 0.3 eV, the lowest energy that is looked at, so no onset is given. A clear window, in which it stays under 1 just above the plasmon, is looked for only where the plasmon lies under 5 eV.", "At 633 nm, depending on the polarisation, it reflects 50% along a, 57% along b and 56% along c, a contrast of 7 points.", "The absorption of a small sphere of it in water has no strong, clear peak between 0.5 and 5 eV, but rises to 61 μm² per μm³ by 5 eV. The sphere's plasmon needs ε₁ near −3.5 and a small ε₂.", "From 0.95 eV to 1.65 eV, ε₁ is negative for one polarisation and positive for another, and that is the widest of several such stretches. But to count as hyperbolic it has to be larger in size than ε₂ in both, and no such range is 0.05 eV wide. Within that stretch it comes nearest at 1.40 eV, where ε is −4.6 + 16i along a, 6.3 + 21i along b and 2.3 + 20i along c."]}, "run_times": {"this_property": ["r²SCAN single point with independent-particle optics (8 atoms, 432 k-points, 216-point k-mesh for the optics, 97 bands, k·p interpolation between the k-points): 80 s on 4 vCPUs (AMD EPYC)."]}}